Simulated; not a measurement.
{"formula": "ScMgIr", "space_group": "P-62m", "property": "plasma frequency and Fermi velocity", "method": {"name": "r²SCAN", "program": "The DFT code and BoltzTraP2 26.3.1", "known_error": "In our tests on 28 metals, its plasma frequencies missed the measured ones by 13% in the median and were mostly too high, most of all in the magnets Fe and FeSn, at 1.7 and 2.6 times the measured."}, "notes": ["BoltzTraP2 interpolated the bands from 126 irreducible k-points. The sums over the Fermi surface are at 300 K, without spin–orbit coupling. The plasma frequency is Drude's, unscreened. All electrons are taken to have one mean free path λ, which isn't calculated. Correlations that make electrons heavier are left out."], "values": {"plasma_frequency_eV": 3.43, "rms_fermi_velocity_1e5_m_per_s": 4.38, "resistivity_times_mean_free_path_1e-16_ohm_m2": 19.3, "lowest_plasma_frequency_eV": 3.35, "highest_plasma_frequency_eV": 3.58, "resistivity_times_mean_free_path_along_best_axis_1e-16_ohm_m2": 18.6, "resistivity_times_mean_free_path_along_worst_axis_1e-16_ohm_m2": 19.6}, "structure": {"cell": {"a": 7.011, "c": 3.853}, "sites": [["Sc", "3f", 0.4063, 0, 0], ["Mg", "3g", 0.7488, 0, 0.5], ["Ir", "1a", 0, 0, 0], ["Ir", "2d", "1/3", "2/3", 0.5]], "relaxed_in": "r²SCAN", "starting_structure": "a calculated one from the Alexandria database"}, "ground_state": {"method": "r²SCAN", "program": "dft", "energy_above_hull_meV_per_atom": 94, "magnetic_order": "none"}, "notes_on_the_results": {"notes": ["The plasma frequency is 3.35 eV in the ab plane and 3.58 along c, with a root mean square of 3.43. On their own k-mesh, these sums have 0.43 states per eV and atom at the Fermi level.", "The resistivity times λ is 19.6 × 10⁻¹⁶ Ω m² in the ab plane and 18.6 along c, with a harmonic mean of 19.3."]}, "run_times": {"this_property": ["r²SCAN single point with band energies, 2 runs (9 atoms, 360 k-points): 23 s (bands at 56 k-points) and 29 s (bands at 126 k-points) on 4 vCPUs (AMD EPYC).", "r²SCAN single point with band energies (9 atoms, 360 k-points, bands at 320 k-points): 17 s on 16 vCPUs (AMD EPYC).", "BoltzTraP2, band interpolation and Boltzmann transport, 2 runs (9 atoms, 5 bands): 6 s (56 irreducible k-points) and 6 s (126 irreducible k-points) on 4 vCPUs (AMD EPYC).", "Together these used 8.8 vCPU-minutes."]}}